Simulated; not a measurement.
{"formula": "LaInPO", "space_group": "R-3m", "property": "electric field gradients and quadrupole couplings", "method": {"name": "r²SCAN", "program": "dft", "known_error": "In our tests on 74 crystals, 83 quadrupole couplings of various elements lay typically 10% from the measured ones, and within 25% four times in five, though small ones can be far off."}, "notes": ["The gradients are for atoms at rest. Vzz is the tensor's principal value of largest size. A coupling is the size of eQVzz/h, for the isotope's tabulated quadrupole moment Q (Stone, IAEA, INDC(NDS)-0833, 2021).", "Spin–orbit coupling is left out, which can move the gradients at and beside In. In our tests it moved some heavy elements' by next to nothing, and Bi's in Bi₂Se₃ by over half.", "The remaining notes are on the crystal's structure and ground state.", "The gap in r²SCAN is typically 20 to 30% too narrow, by our tests."], "structure": {"cell": {"a": 4.064, "c": 36.991}, "sites": [["La", "6c", 0, 0, 0.2077], ["In", "6c", 0, 0, 0.0377], ["P", "6c", 0, 0, 0.4022], ["O", "6c", 0, 0, 0.1428]], "relaxed_in": "r²SCAN", "starting_structure": "a guess, made by putting other elements into another crystal's structure, and relaxing or resizing it with learned potentials"}, "values": {"sites": {"La": {"Vzz_1e21_V_per_m2": 2.47, "asymmetry": 0.0, "isotope": "139La", "quadrupole_coupling_size_MHz": 12.3, "highest_NQR_line_MHz": 2.64}, "In": {"Vzz_1e21_V_per_m2": -10.1, "asymmetry": 0.0, "Vzz_axis": "along c (towards a neighbouring In)", "isotope": "115In", "quadrupole_coupling_size_MHz": 188, "highest_NQR_line_MHz": 31.3}, "P": {"Vzz_1e21_V_per_m2": -2.65, "asymmetry": 0.0}, "O": {"Vzz_1e21_V_per_m2": -0.81, "asymmetry": 0.0, "isotope": "17O", "quadrupole_coupling_size_MHz": 0.5, "highest_NQR_line_MHz": 0.15}}}, "ground_state": {"method": "r²SCAN", "program": "dft", "energy_above_hull_meV_per_atom": 0, "magnetic_order": "none"}, "notes_on_the_results": {"notes": ["By Löwdin's projections, In's p orbital along the axis of Vzz holds 0.73 electrons, and the two across it 0.51 each on average. These counts move charge from anions to cations, so they compare only between sites with like neighbours, and to about 0.03 electron. In our tests such counts followed large changes of a gradient, but not always those of about 10%."]}, "run_times": {"this_property": ["r²SCAN single point with electric field gradients (8 atoms, 256 k-points): 9 s on 4 vCPUs (AMD EPYC).", "r²SCAN single point (8 atoms, 256 k-points): 10 s on 4 vCPUs (AMD EPYC).", "Together these used 76 vCPU-seconds."]}}